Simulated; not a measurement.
{"formula": "TlCuScBr6", "space_group": "C2", "property": "magnetic ground state among collinear orders", "method": {"name": "r²SCAN+rVV10", "program": "dft", "known_error": "On insulators without a U in our tests, it told rightly whether a magnet has a net moment or is an antiferromagnet in 124 of 135, missed measured ordered moments by 0.4 μB on average, and gave an order to 9 of 22 that really have none. Its competing phases and elements may have used any of our builds. Put on one zero, their energies agreed within 0.13 meV per atom in nine of ten, but about one magnetic run in fifty ended in another state."}, "notes": ["The moments are spins alone, and a site's is that within a sphere whose radius is about 0.4 of its atom's shortest bond.", "A label such as Br2 counts that element's sites, in the structure's order.", "The values with spin–orbit coupling rest on a further run, with no atom moved and the spins started along c. All the others leave it out.", "r²SCAN binds monovalent Cu in halides too weakly against divalent Cu and the metal, by 0.3 to 0.5 eV for each Cu atom in our tests against measurement. So it makes the real CuCl, CuBr and CuI unstable, and halides with less Cu too stable.", "Without a U, the gap in r²SCAN+rVV10 of a compound with moments on an open d shell can be several times too narrow."], "caution": "Some of these results are doubtful; see the notes after them.", "structure": {"cell": {"a": 6.643, "b": 12.031, "c": 6.94, "beta": 92.67}, "sites": [["Tl", "2a", 0, 0, 0], ["Cu", "2b", 0, 0.673, 0.5], ["Sc", "2b", 0, 0.3378, 0.5], ["Br", "4c", 0.1307, 0.4958, 0.2831], ["Br", "4c", 0.1832, 0.8047, 0.2641], ["Br", "4c", 0.1955, 0.1819, 0.2973]], "relaxed_in": "r²SCAN+rVV10", "starting_structure": "a calculated one from the Alexandria database"}, "values": {"magnetic_order": "antiferromagnetic", "kind_of_order_is_decided_in_this_method": true, "net_moment_μB_per_formula_unit": 0.0, "site_moments_μB": {"Cu": [0.49, -0.49], "Br2": [0.05, -0.05], "Br3": [0.08, -0.08]}, "with_spin_orbit": {"sizes_of_spin_moments_μB": {"Cu": 0.48}}, "without_it_on_the_same_k_points": {"sizes_of_spin_moments_μB": {"Cu": 0.49}}, "list_of_orders_from_another_structure_or_filling": [{"order": "parallel spins", "energy_meV_per_magnetic_atom": 0}, {"order": "spins opposed in none of the Cu–Cu pairs at 6.78 Å and half at 6.88 Å", "energy_meV_per_magnetic_atom": 6.9}, {"order": "the ground state's order (spins opposed in 2/3 of the Cu–Cu pairs at 6.78 Å and none at 6.88 Å)", "energy_meV_per_magnetic_atom": 8.5}, {"order": "spins opposed in 2/3 of the Cu–Cu pairs at 6.78 Å and all at 6.88 Å", "energy_meV_per_magnetic_atom": 13.5}]}, "ground_state": {"method": "r²SCAN+rVV10", "program": "dft", "energy_above_hull_meV_per_atom": 59}, "notes_on_the_results": {"notes": ["By their coarse meshes of k-points, the list's energies can be several meV off.", "The runs in the list of orders had another structure, spin state or filling of the orbitals than the ground state, so their energies don't measure the coupling of its spins.", "The crystal's relaxation began in space group P312 with 9 atoms in the primitive cell, and didn't keep that symmetry.", "Spins are parallel out to 6.64 Å, and opposed in all of the Cu–Cu pairs at 6.87 Å and in none at 6.94 Å. The spins form alternating (010) layers, 6.0 Å apart. With its spins parallel, the net moment is 1.00 μB per formula unit, which counts the spin outside the spheres too.", "This is the lowest state found from eight collinear starts. The list's distances and energies, per Cu, are from rougher runs with fewer k-points, on the structure to which parallel spins first relaxed. With the two compared states relaxed and with the full k-points, this state lies 4.7 meV per Cu below parallel spins. The list leaves out further states, from +18.3 up.", "This order ends lower than in the list, after a relaxation that strains the crystal by up to 3.4% and shifts atoms by up to 0.13 Å.", "Parallel spins gain 86 meV per Cu on leaving the crystal's symmetry, under which the electrons share a degenerate level's orbitals equally. That comes from filling some of those orbitals rather than others, together with the distortion, and mostly from the filling if the atoms hardly move. The comparison of the orders allows for it."]}}